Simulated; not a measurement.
{"formula": "Sc2MnRu3", "space_group": "P6_3/mmc", "property": "Mössbauer parameters", "of": {"nucleus": "99Ru"}, "method": {"name": "r²SCAN", "program": "dft", "known_error": "In our tests its isomer shifts missed 11 measured ones by 0.06 mm/s on average, of a range of 1.9."}, "notes": ["The parameters are for atoms at rest. Velocities are for the γ ray of 89.4 keV. The coupling is eQVzz, for the excited level's tabulated quadrupole moment Q of +231 mb (Stone, IAEA, INDC(NDS)-0833, 2021).", "The hyperfine field rests on the calculated magnetic order, leaves out its orbital and dipolar parts, which can be as large, and isn't given as a value. In our tests on two oxides, with parallel spins, it was 0.9 and 2.9 times the measured one.", "The isomer shift is against Ru metal, from the density at the nucleus by a straight line that is fitted to the measured shifts of 11 sites. Four of those are complex ions, which we calculated in salts of our own choice. We haven't compared this nucleus's calculated couplings with measured ones.", "The gradients are those of the magnetic state, whose order, uneven filling of the orbitals or slight distortion can give a site a gradient or an asymmetry that the structure's symmetry forbids.", "A range runs over a site's atoms, which the magnetic state makes differ.", "The remaining notes are on the crystal's structure and ground state.", "r²SCAN can give a metal moments that are too large, or that the real one lacks, and can choose the wrong order."], "caution": "The crystal's structure or ground state is in some doubt; see the notes after the results.", "values": {"sites": {"Ru": {"isomer_shift_mm_per_s": 0.21, "quadrupole_coupling_mm_per_s": {"from": 0.23, "to": 0.3}, "Vzz_1e21_V_per_m2": {"from": 3.0, "to": 3.9}, "asymmetry": {"from": 0.33, "to": 0.49}, "Vzz_axis": "along c", "contact_hyperfine_field_T": null}}}, "structure": {"cell": {"a": 5.209, "c": 8.196}, "sites": [["Sc", "4f", "1/3", "2/3", 0.068], ["Mn", "2a", 0, 0, 0], ["Ru", "6h", 0.8281, 0.6562, 0.25]], "relaxed_in": "r²SCAN", "starting_structure": "a calculated one from the Alexandria database"}, "ground_state": {"method": "r²SCAN", "program": "dft", "energy_above_hull_meV_per_atom": 19, "magnetic_order": "antiferromagnetic"}, "notes_on_the_results": {"notes": ["At Ru the calculation gives a contact hyperfine field of zero.", "By Löwdin's projections, Ru's d orbitals hold 7.41 electrons, and dxy + dx²−y² − (dxz + dyz)/2 − dz² is −0.09, with z along the axis of Vzz. These counts move charge from anions to cations, so they compare only between sites with like neighbours, and to about 0.03 electron. A positive imbalance makes Vzz more positive, but uneven p orbitals, which aren't counted, often outweigh it.", "The remaining notes are on the crystal's structure and ground state.", "A non-collinear magnetic order, of which none was calculated, is likely to be lower.", "In its magnetic order, a distortion shifts atoms by up to 0.02 Å, which is averaged out in the structure that is given."]}, "run_times": {"this_property": ["r²SCAN single point with electric field gradients, 2 runs (24 atoms, spin-polarised): 46 s (224 k-points) and 86 s (504 k-points) on 16 vCPUs (AMD EPYC).", "r²SCAN single point (24 atoms, 224 k-points, spin-polarised): 74 s on 16 vCPUs (AMD EPYC).", "Together these used 55 vCPU-minutes."]}}